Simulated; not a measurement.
{"formula": "BaScSe2F", "space_group": "P4/mmm", "property": "Bader charges", "method": {"name": "r²SCAN, with Bader's analysis of the density", "program": "our DFT code", "known_error": "In our tests on over 100 crystals, our DFT code's and VASP's mean charges of an element differed by 0.01 e in the median, and by about 0.3 e at most, in perchlorates, where our DFT code's match a calculation with all the electrons."}, "notes": ["A Bader charge is not an oxidation state: in a salt it's usually smaller, and in an alloy it also counts how the atoms share the space.", "Our own script averages the atoms' charges, and gives any maximum of the density on a bond between two like atoms of a non-metal or metalloid to those atoms.", "The remaining notes are on the crystal's structure and ground state.", "The gap in r²SCAN is typically 20 to 30% too narrow, by our tests."], "structure": {"cell": {"a": 5.359, "c": 4.164}, "sites": [["Ba", "1a", 0, 0, 0], ["Sc", "1d", 0.5, 0.5, 0.5], ["Se", "2e", 0, 0.5, 0.5], ["F", "1c", 0.5, 0.5, 0]], "relaxed_in": "r²SCAN", "starting_structure": "a calculated one from the Alexandria database"}, "values": {"mean_charges_e": {"Ba": 1.49, "Sc": 1.96, "Se": -1.31, "F": -0.83}, "mean_basin_volumes_Å3": {"Ba": 26.8, "Sc": 10.0, "Se": 33.9, "F": 15.0}}, "ground_state": {"method": "r²SCAN", "program": "our DFT code", "energy_above_hull_meV_per_atom": 4, "magnetic_order": "none"}, "run_times": {"this_property": ["Our DFT code, r²SCAN single point with Bader charges (5 atoms, 300 k-points): 7 s on 4 vCPUs (AMD EPYC)."]}}